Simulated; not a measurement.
{"formula": "FeCoGaAl", "space_group": "I-4m2", "property": "electric field gradients and quadrupole couplings", "method": {"name": "r²SCAN", "program": "dft", "known_error": "In our tests on 74 crystals, none a known magnet or with a U, 83 quadrupole couplings lay typically 10% from the measured ones, but small ones can be far off, and in four salts with nearly degenerate d orbitals Fe's Mössbauer splittings were mostly 1.6 to 3 times too large."}, "notes": ["The gradients are for atoms at rest. Vzz is the tensor's principal value of largest size. A coupling is the size of eQVzz/h, for the isotope's tabulated quadrupole moment Q (Stone, IAEA, INDC(NDS)-0833, 2021).", "The gradients are those of the magnetic state, whose order, uneven filling of the orbitals or slight distortion can give a site a gradient or an asymmetry that the structure's symmetry forbids. Where it makes a site's atoms differ, the largest is given. An NQR line leaves out the hyperfine field of that order, which would split it.", "The remaining notes are on the crystal's structure and ground state.", "r²SCAN puts the magnetic metals Cr, Fe and Co too low in energy beside many of their compounds, so one that has been made can seem unstable, most of all where that element is among its competing phases.", "r²SCAN can give a metal moments that are too large, or that the real one lacks, and can choose the wrong order."], "caution": "Some of these results are doubtful; see the notes after them.", "structure": {"cell": {"a": 3.903, "c": 6.315}, "sites": [["Fe", "2a", 0, 0, 0], ["Co", "2b", 0, 0, 0.5], ["Ga", "2c", 0, 0.5, 0.25], ["Al", "2d", 0, 0.5, 0.75]], "relaxed_in": "r²SCAN", "starting_structure": "a calculated one from the Alexandria database"}, "values": {"sites": {"Fe": {"Vzz_1e21_V_per_m2": -2.87, "asymmetry": 0.0}, "Co": {"Vzz_1e21_V_per_m2": 4.01, "asymmetry": 0.0, "isotope": "59Co", "quadrupole_coupling_size_MHz": 40.7, "highest_NQR_line_MHz": 8.73}, "Ga": {"Vzz_1e21_V_per_m2": -1.46, "asymmetry": 0.0, "isotope": "69Ga", "quadrupole_coupling_size_MHz": 6.04, "highest_NQR_line_MHz": 3.02}, "Al": {"Vzz_1e21_V_per_m2": -0.84, "asymmetry": 0.0, "Vzz_axis": "along c", "isotope": "27Al", "quadrupole_coupling_size_MHz": 2.98, "highest_NQR_line_MHz": 0.895}}}, "ground_state": {"method": "r²SCAN", "program": "dft", "energy_above_hull_meV_per_atom": 101, "magnetic_order": "antiferromagnetic"}, "notes_on_the_results": {"notes": ["By Löwdin's projections, Al's p orbital along the axis of Vzz holds 0.85 electrons, and the two across it 0.77 each on average. These counts move charge from anions to cations, so they compare only between sites with like neighbours, and to about 0.03 electron. In our tests an imbalance of under 0.2 electron followed the gradient poorly.", "At Fe, Co and Ga, a coarser mesh of k-points may change the gradient by up to a quarter, or by 0.04 × 10²¹ V/m² where it is small.", "The remaining notes are on the crystal's structure and ground state.", "The crystal's relaxation began in space group F-43m with 4 atoms in the primitive cell, and didn't keep that symmetry.", "Against the structure on which the magnetic orders were first compared, the lowest one's relaxation strains the crystal by up to 9.7%."]}, "run_times": {"this_property": ["r²SCAN single point with electric field gradients, 2 runs (8 atoms, spin-polarised): 28 s (4,050 k-points) and 39 s (1,792 k-points) on 16 vCPUs.", "r²SCAN single point (8 atoms, 968 k-points, spin-polarised): 82 s on 4 vCPUs (Intel Xeon).", "Together these used 23 vCPU-minutes."]}}